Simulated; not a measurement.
{"formula": "YGeF7", "space_group": "P2_1/c", "property": "electric field gradients and quadrupole couplings", "method": {"name": "r²SCAN", "program": "dft", "known_error": "In our tests on 74 crystals, 83 quadrupole couplings of various elements lay typically 10% from the measured ones, and within 25% four times in five, though small ones can be far off."}, "notes": ["The gradients are for atoms at rest. Vzz is the tensor's principal value of largest size. A coupling is the size of eQVzz/h, for the isotope's tabulated quadrupole moment Q (Stone, IAEA, INDC(NDS)-0833, 2021). A site's number counts its element's sites in the structure's order.", "The remaining notes are on the crystal's structure and ground state.", "The gap of a halide in r²SCAN is typically 25 to 35% too narrow, by our tests."], "caution": "The crystal's structure or ground state is in some doubt; see the notes after the results.", "values": {"sites": {"Y": {"Vzz_1e21_V_per_m2": -5.61, "asymmetry": 0.37}, "Ge": {"Vzz_1e21_V_per_m2": -0.91, "asymmetry": 0.16, "Vzz_axis": "towards a neighbouring F", "isotope": "73Ge", "quadrupole_coupling_size_MHz": 4.29, "highest_NQR_line_MHz": 0.714}, "F1": {"Vzz_1e21_V_per_m2": 5.27, "asymmetry": 0.62}, "F2": {"Vzz_1e21_V_per_m2": 15.3, "asymmetry": 0.12}, "F3": {"Vzz_1e21_V_per_m2": 15.1, "asymmetry": 0.04}, "F4": {"Vzz_1e21_V_per_m2": 15.4, "asymmetry": 0.08}, "F5": {"Vzz_1e21_V_per_m2": 14.7, "asymmetry": 0.07}, "F6": {"Vzz_1e21_V_per_m2": 15.8, "asymmetry": 0.08}, "F7": {"Vzz_1e21_V_per_m2": 16.1, "asymmetry": 0.03}}}, "structure": {"cell": {"a": 8.625, "b": 5.324, "c": 11.562, "beta": 118.06}, "sites": [["Y", "4e", 0.189, 0.2391, 0.2636], ["Ge", "4e", 0.2746, 0.7423, 0.0428], ["F", "4e", 0.0352, 0.606, 0.7258], ["F", "4e", 0.0394, 0.7383, 0.9526], ["F", "4e", 0.2612, 0.5531, 0.1678], ["F", "4e", 0.2724, 0.0182, 0.1315], ["F", "4e", 0.2827, 0.042, 0.4604], ["F", "4e", 0.2923, 0.5665, 0.4217], ["F", "4e", 0.4904, 0.2301, 0.3635]], "relaxed_in": "r²SCAN", "starting_structure": "a guess, made by putting other elements into another crystal's structure, and relaxing or resizing it with learned potentials"}, "ground_state": {"method": "r²SCAN", "program": "dft", "energy_above_hull_meV_per_atom": 0, "magnetic_order": "none"}, "notes_on_the_results": {"notes": ["By Löwdin's projections, Ge's p orbital along the axis of Vzz holds 0.45 electrons, and the two across it 0.45 each on average. These counts move charge from anions to cations, so they compare only between sites with like neighbours, and to about 0.03 electron. In our tests an imbalance of under 0.2 electron followed the gradient poorly.", "The remaining notes are on the crystal's structure and ground state.", "Learned potentials relaxed some other structures of this formula and put them higher, and DFT didn't calculate them, so one may still be lower."]}, "run_times": {"this_property": ["r²SCAN single point with electric field gradients (36 atoms, 96 k-points): 19 s on 16 vCPUs (AMD EPYC).", "r²SCAN single point (36 atoms, 96 k-points): 27 s on 16 vCPUs (AMD EPYC).", "Together these used 12 vCPU-minutes."]}}